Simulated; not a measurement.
{"step": "SiHN(C(CH3)(NCH3))(CH3)* → SiN(C(CH3)(NCH3))(CH3)* + H*", "face": "CoSi(100)", "about": "Part of a network of reactions for the thermal atomic layer deposition of CoSi on itself. The slab was cut from the crystal at rev-vdW-DF2's lattice (a = 4.419 Å), and is 7.5 Å thick, with its lowest 50% of atoms held and Co and Si outermost. In rev-vdW-DF2 it had the lowest surface energy, by only 1 to 3%, of 29 endings of 6 low-index faces that aren't polar, each in its smallest cell, at chemical potentials midway between those of the film's equilibria with its two neighbouring solids. In rev-vdW-DF2's tests of this slab with Cl, CO and an adatom, a finer k-mesh than the energies' moved an energy of adsorption by up to 0.008 eV (0.5%), a wider cell (where the site was the same) by 0.005 eV (0.3%), and more held layers by 0.01 eV (0.7%), where the percentages are of those energies' mean size. The clean slab has no moment in rev-vdW-DF2, but r²SCAN+rVV10 has a magnetic state that is 20 meV an atom lower, which isn't used.", "method": "Plane-wave PAW DFT in our DFT code. rev-vdW-DF2 made the structures and vibrations, from starts that learned potentials proposed, and r²SCAN+rVV10, optB88-vdW and RPBE are single points on those structures. optB88-vdW is close kin to rev-vdW-DF2, so their agreement shows little, and RPBE has no dispersion, so it binds large fragments too weakly. A star marks what is adsorbed. Each fragment is alone in its cell on a clean face, where a film that grows is crowded and rough. Energies are electronic, with no zero-point energy unless they say so. The slab is Co48Si48, with its lowest 48 atoms held, in a cell of 1.17 nm² by 25 Å, with a dipole correction. Its k-mesh is 2×2 shifted for structures and 3×3 for energies, which are extrapolated from a Gaussian smearing of 0.2 eV. Each energy had a search for lower electronic states. rev-vdW-DF2's also tested for a magnet, and the other methods have spin only where it found one. Wavenumbers are with the slab held still, so by the reduced mass the stretch of a bond to one of its atoms is too low, by up to about half where that atom is much the lighter. Reactants and products are each at their lowest found, and apart, from runs that aren't among those timed here. Atoms count as bonded within 1.22 times the sum of their covalent radii plus 0.1 Å, and hollows of different stacking aren't told apart.", "search": "The learned potential PET-MAD began 18 scans and 40 guesses with the bonds half made, and refined the lowest, which it also tried at 24 other places. Another learned potential climbed from 32 copies of the lowest tops. DFT tried 2 of the lowest paths, and a lower one may exist. Moves between sites and conformers are taken to be faster than the step. One calculator jumped between all these structures, which is the likely cause of any warning on its trajectory's energy.", "known_errors": ["Against 15 barriers of small molecules on Ru, Rh, Ir and NiAl, derived from measurements (three are those of functionals that match molecular beams, one of them RPBE), the mean absolute error was 0.41 eV (46% of the mean size) in rev-vdW-DF2, 0.50 (55%) in r²SCAN+rVV10, 0.35 (39%) in optB88-vdW and 0.16 (18%) in RPBE. On average rev-vdW-DF2 put the 7 from the gas 0.56 eV (77%) too low, the 5 splittings on the surface 0.29 eV (31%) too low and the 3 recombinations 0.28 eV (22%) too high. In rev-vdW-DF2, 29 differences between them of over 0.2 eV (0.87 on average) were 58% off, and 86% had the right sign. So rev-vdW-DF2 missed our pass mark (0.2 eV and 25%, with differences under 50% off and 85% right in sign). RPBE met it. Trends between faces are barely tested. No measured case had a halogen, a precursor or a large ligand, or was on Mo or a silicide.", "A random 162 steps were searched again on PET-MAD alone, about three times as hard and from another seed. In rev-vdW-DF2 its top was over 0.1 eV lower (about 14% of a typical barrier) in 24, and that much higher in 11. Only 10 of the lower ones were converged saddles that lead to the products, and those were at most 0.5 eV lower.", "As a test of the program alone, VASP made r²SCAN+rVV10 single points on the same structures for 1099 steps of smaller fragments without spin. Its barriers differed from our DFT code's by a mean 0.004 eV (0.6% of their mean size), and by at most 0.03."], "outcome": "The top is a saddle that was converged on DFT's forces, with a negative curvature along its mode. DFT relaxations from its two sides gave the structures before and after it. Those could stop at 0.05 eV/Å, so either may be a shelf and no true minimum.", "top_above_the_reactants_eV": {"rev-vdW-DF2": 0.28, "r²SCAN+rVV10": 0.25, "optB88-vdW": 0.29, "RPBE": 0.06, "range": "0.23 eV, 105% of their mean size (0.04 eV without RPBE)"}, "reaction_energy_eV": {"rev-vdW-DF2": 0.22, "r²SCAN+rVV10": 0.33, "optB88-vdW": 0.26, "RPBE": 0.37, "range": "0.15 eV, 51% of their mean size (0.11 eV without RPBE)", "signs": "agree"}, "rates": {"about": "By transition-state theory, at kT/h over the highest in free energy of the top and the two sides, with no tunnelling, diffusion or count of equivalent paths. Where two fragments meet, a constant is per site, and is to be multiplied by both coverages. The adsorbate's atoms vibrate harmonically on a rigid slab, with imaginary modes and those under 50 cm⁻¹ raised to that, which understates the entropy of what is loosely bound.", "°C": [200, 300, 400], "forward": {"rev-vdW-DF2_zero_point_change_to_the_top_eV": -0.04, "rev-vdW-DF2_prefactor_over_the_top_at_300_°C_per_s": "2.2e+13", "log10_rate_constant_per_s": {"rev-vdW-DF2": [10.7, 11.2, 11.6], "r²SCAN+rVV10": [9.8, 10.4, 10.8], "optB88-vdW": [10.5, 10.9, 11.3], "RPBE": [9.3, 10.0, 10.5], "range": [1.4, 1.2, 1.1], "range_without_RPBE": [0.9, 0.8, 0.8]}}, "backward": {"rev-vdW-DF2_zero_point_change_to_the_top_eV": 0.0, "rev-vdW-DF2_prefactor_over_the_top_at_300_°C_per_s": "3.9e+13", "log10_rate_constant_per_s": {"rev-vdW-DF2": [12.8, 13.0, 13.1], "r²SCAN+rVV10": [13.0, 13.1, 13.1], "optB88-vdW": [13.0, 13.1, 13.1], "RPBE": [13.0, 13.1, 13.1], "range": [0.2, 0.1, 0.0], "range_without_RPBE": [0.2, 0.1, 0.0]}}}, "in_rev-vdW-DF2": {"apart": {"SiHN(C(CH3)(NCH3))(CH3)*": "N to 1 Co; N to 1 Si; Si to 2 Co and 2 Si", "SiN(C(CH3)(NCH3))(CH3)*": "N to 1 Co and 1 Si; C to 1 Co; Si to 2 Co and 3 Si", "H*": "H to 1 Co and 1 Si"}, "along_the_path": {"before": {"eV_against_the_top_on_the_structures_mesh": -0.09, "parting_Si16–H17_Å": 1.76, "bonded": "N to 1 Co; Si to 3 Co and 1 Si; H to 1 Co"}, "top": {"eV_against_the_top_on_the_structures_mesh": 0.0, "parting_Si16–H17_Å": 2.44, "bonded": "N to 1 Co; Si to 3 Co and 1 Si; H to 1 Co"}, "after": {"eV_against_the_top_on_the_structures_mesh": -0.08, "parting_Si16–H17_Å": 3.09, "bonded": "N to 1 Co; Si to 3 Co and 1 Si; H to 1 Co and 1 Si"}}, "at_the_top": {"bonds_to_the_slab_Å": {"N5–Co(s)": [2.0], "Si16–Co(s)": [2.15, 2.23, 2.48], "Si16–Si(s)": [2.29], "H17–Co(s)": [1.52]}, "own_bonds_Å": {"C1–N5": 1.47, "N5–C6": 1.32, "C6–C7": 1.51, "C6–N11": 1.37, "N11–C12": 1.47, "N11–Si16": 1.74}, "bader_charge_e": 0.23, "bader_charges_e": {"C1": 0.32, "N5": -1.09, "C6": 1.0, "C7": 0.02, "N11": -1.47, "C12": 0.33, "Si16": 1.12}, "work_function_eV": {"clean": 4.79, "with_it": 3.38}, "d_band_centre_of_the_bonded_atoms_when_clean_eV": -1.15, "largest_move_of_a_slab_atom_Å": 0.47, "wavenumbers_cm-1": "265i 38 60 94 108 143 184 193 211 219 232 271 288 324 361 388 449 508 544 564 706 852 976 1005 1029 1078 1098 1106 1134 1191 1330 1358 1378 1411 1419 1426 1439 1445 1457 1470 1528 1811 2917 2927 2947 2979 2991 3000 3018 3030 3063", "structure_Å": "C1 0.00 0.00 2.79; H2 -0.05 -0.06 3.89; H3 -0.05 1.06 2.48; H4 -0.89 -0.51 2.40; N5 1.19 -0.66 2.24; C6 2.22 -0.75 3.06; C7 2.31 -0.01 4.36; H8 3.36 0.20 4.61; H9 1.89 -0.60 5.19; H10 1.78 0.94 4.31; N11 3.28 -1.55 2.72; C12 4.45 -1.74 3.58; H13 4.16 -2.06 4.59; H14 5.08 -2.52 3.14; H15 5.05 -0.82 3.65; Si16 3.28 -2.24 1.11; H17 4.29 -4.41 1.56; Co(s) 1.18 -1.19 0.31; Co(s) 3.53 -1.63 -0.94; Si(s) 1.72 -3.42 -0.08; Co(s) 4.03 -4.08 0.10"}}, "notes": ["In r²SCAN+rVV10, RPBE the top lies below the reactants or the products, so the barrier is only the rise to the higher of those."], "run_times": ["a search for a fragment's poses with the learned potential PET-MAD (113 atoms): 910 s on 16 vCPUs (AMD EPYC).", "a search for a step's saddles with the learned potential PET-MAD (113 atoms): 1,031 s on 16 vCPUs (AMD EPYC).", "rev-vdW-DF2 search for a saddle and its ends in our DFT code, with the learned potential PET-MAD choosing the steps (113 atoms): 1,051 s on 16 vCPUs (Intel Xeon).", "rev-vdW-DF2 relaxation of a slab in our DFT code (96 atoms): 26 s on 16 vCPUs (AMD EPYC).", "rev-vdW-DF2 single point on a slab in our DFT code, with a search for lower electronic states, 3 runs (96 to 113 atoms): 18 to 457 s each on 16 vCPUs (AMD EPYC).", "r²SCAN+rVV10 single point on a slab in our DFT code, with a search for lower electronic states, 2 runs (96 to 113 atoms): 145 to 173 s each on 16 vCPUs (AMD EPYC).", "optB88-vdW single point on a slab in our DFT code, with a search for lower electronic states, 2 runs (96 to 113 atoms): 42 to 107 s each on 16 vCPUs (AMD EPYC).", "RPBE single point on a slab in our DFT code, with a search for lower electronic states, 2 runs (96 to 113 atoms): 36 to 92 s each on 16 vCPUs (AMD EPYC, Intel Xeon).", "searches for saddles and their ends with a learned potential, and not DFT (113 atoms): 31 s on one shared H100.", "rev-vdW-DF2 force constants of an adsorbate by finite differences in our DFT code, 3 runs (113 atoms): 502 to 1,298 s each on 16 vCPUs (AMD EPYC)."]}